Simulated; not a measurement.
{"formula": "BaBPO5", "space_group": "P3_221", "property": "point defect", "of": {"defect": "Ge on B's site"}, "method": {"name": "HSE06 supercell at one k-point, with the atoms held where r²SCAN left them after a search in PBEsol, and corrected for its size", "program": "VASP 6.6.1, with our DFT code for the band gap and the permittivities, and pydefect 0.10.1 for the correction"}, "notes": ["Only the nearest neighbours are listed, so longer bonds may be left out.", "The remaining notes are on the crystal's structure and ground state.", "The gap in r²SCAN is typically 20 to 30% too narrow, by our tests."], "caution": "Some of these results are doubtful; see the notes after them.", "structure": {"cell": {"a": 7.136, "c": 6.996}, "sites": [["Ba", "3a", 0.3939, 0, "2/3"], ["B", "3a", 0.9069, 0, "2/3"], ["P", "3b", 0.3891, 0, "1/6"], ["O", "3b", 0.9596, 0, "1/6"], ["O", "6c", 0.1391, 0.3216, 0.9633], ["O", "6c", 0.1433, 0.5702, 0.7006]], "relaxed_in": "r²SCAN", "starting_structure": "a measured one from the Crystallography Open Database"}, "values": {"host_band_gap_eV": 7.53, "stable_charges": null, "transition_levels": [{"charges": "+1/-1", "above_valence_band_eV": 3.68, "below_conduction_band_eV": 3.85}, {"charges": "-1/-3", "above_valence_band_eV": null, "below_conduction_band_eV": null}]}, "ground_state": {"method": "r²SCAN", "program": "our DFT code", "energy_above_hull_meV_per_atom": 0, "magnetic_order": "none"}, "notes_on_the_results": {"notes": ["Charges from +1 to −3 were calculated, in a supercell of 72 atoms whose images lie 10.0 Å apart. There, at one mean-value k-point, away from Γ, VASP relaxed 21 defect structures with PBEsol, and then, with r²SCAN, the best at each charge that the defect held. A relaxation stops, often at its first step in the second functional, once it is predicted to gain under 4 meV more in the first or 8 meV in the second, and that gain is counted. One that runs out of steps may have up to 50 meV left. The size correction (after Kumagai and Oba) uses a static permittivity of 7.8.", "VASP then ran HSE06 on five of the defect's structures and on the perfect cell, with the atoms held. Those are the states that were stable in r²SCAN or might become so, and the hybrid hasn't tested any other charge. The valence-band top is the perfect cell's highest level, moved by r²SCAN's step from its k-point to the true top, and the gap of 7.5 eV is HSE06's by our DFT code.", "The study in r²SCAN has these doubts. At a charge of −3, but for the move of the conduction-band bottom to HSE06's, electrons are bound hardly more deeply than in the perfect crystal, if at all, and may lie on the host. So that charge isn't counted. Whether a charge more negative than −1 is stable isn't known, since that turns on an energy that this method can't give. The hybrid ran only on its structures, so a level beside a charge of −3 isn't settled here either.", "As the Fermi level rises through the gap, the defect's charge seems to go from +1 to −1, then −3. (+1/−1) lies 3.68 eV above the valence-band top and 3.85 eV below the conduction-band bottom. It takes more than one electron at once (negative U), and there the charge 0 lies 0.27 eV higher. (−1/−3) isn't settled, and came out 6.41 eV above the valence-band top and 1.12 eV below the conduction-band bottom. It takes more than one electron at once (negative U), and there the charge −2 lies 0.20 eV higher.", "Counting from the valence-band top, the study from r²SCAN's energies, in the same gap, has (+1/−1) at 3.63 eV; (−1/−3) at 6.27 eV. Not all of that study's levels are settled.", "At a charge of +1, it has 4 O at 1.73 to 1.77 Å, where B had 4 O at 1.44 to 1.52 Å. At a charge of −1, it has 3 O at 1.86 to 2.00 Å, where B had 4 O at 1.44 to 1.52 Å (of which 1 O is now 2.39 Å away), and lies 0.6 Å off the site, and 2 O atoms have moved 0.9 to 1.1 Å off their sites. At a charge of −3, it has 2 O at 1.83 to 1.93 Å, where B had 4 O at 1.44 to 1.52 Å (of which 2 O are now 2.68 Å away), and lies 0.8 Å off the site, and 2 O atoms have moved 1.5 to 1.9 Å off their sites.", "HSE06 often makes so wide a gap too narrow, by a few tenths of an eV or, in the widest, by over 2 eV, so levels may lie further from one edge or both than is given, and one just inside the true gap may be missed."], "on_the_method": {"known_error": "Twenty donors' levels were 0.13 eV from measured ones on average, but the eight deeper than 0.1 eV were 0.3 off and the worst 1.2."}}, "run_times": {"this_property": ["Our DFT code, r²SCAN single point (24 atoms, 48 k-points): 18 s on 4 vCPUs (Intel Xeon Platinum 8375C).", "Our DFT code, HSE06 single point (24 atoms, 18 k-points): 37 s on 16 vCPUs (AMD EPYC).", "Our DFT code, r²SCAN single point with band energies (24 atoms, 80 k-points, bands at 4 k-points): 21 s on 4 vCPUs (Intel Xeon 6975P-C).", "Our DFT code, r²SCAN DFPT Γ-point phonons, permittivity and Born charges with their ground state (24 atoms, 48 k-points, further k-points of its own for the field's response): 55 s on 16 vCPUs (AMD EPYC).", "pydefect, finite-size charge corrections, 26 runs: 2 to 3 s each on 4 vCPUs, summing to 67 s.", "Its runs, timed or not, include those on the perfect crystal, and the semilocal search for the defect's structures."]}}